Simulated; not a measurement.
{"material": "amorphous In₉₅Ga₅ oxide", "family": "amorphous oxide semiconductors", "design": {"base": "In", "second": "Ga", "second_percent": 5, "third": null, "third_percent": 0, "fourth": null, "fourth_percent": 0}, "nominal_atomic_percent": {"Ga": 2.0, "In": 38.0, "O": 60.0}, "method": "One cell of this glass, which learned potentials quenched from the melt and DFT then relaxed. One cell's values scatter about the glass's. Springs kept the hot anions from pairing. So fast a quench leaves more disorder than a real glass has, and the composition may really crystallise or unmix. VASP then calculated the cells in r²SCAN+rVV10 at one k-point, without spin. A cell counts as relaxed if no force is over 0.15 eV/Å. A learned potential proposes how the ions follow a strain or a field, and directions in which it slides are pinned. That can leave one cell's modulus a fifth too high. The moduli are Voigt's averages, an upper bound. Neighbours are counted within 1.32 times the cation's usual distance to its three nearest anions, and their means are over the cations. The mean bond length averages each kind of bond's median. The formation energy is from the elements' crystals and molecules, whose runs had their own cutoff and k-meshes, with no correction. The electrons' responses are plain r²SCAN's. ε∞ is from our DFT code, by perturbation theory on a 3×3×3 mesh, with the cells as VASP had relaxed them. The ions' part of κ is VASP's, with Born charges from a finite field at one k-point. The spectrum is VASP's, of independent electrons on a 3×3×3 mesh, with the empty bands raised by HSE06's shift. Tauc's line is fitted where α is 30,000 to 200,000 per cm, and no gap is given where it ends well below the cells' lowest transitions. The index is at 633 nm, from our DFT code's ε∞, with that spectrum's dispersion.", "check_against_measurements": {"summary": "Against measurements on dense films and bulk glasses of oxides and oxynitrides, this method's mean error, and its root-mean-square error in a change, were: density 1% low and 5% (45 cases); Young's modulus 18% low and 21% (29 cases); index 1% high and 3% (34 cases); dielectric constant κ 3% low and 37% (76 cases); Tauc gap 13% low and 23% (31 cases, and 1 with no value). Over amorphous materials of all sorts, they were 1% high and 2% for 50 bond lengths, and 1% high and 13% for 53 coordination numbers. No formation energy or thermal conductivity was compared. Those cases had ε∞ from VASP's finite field at one k-point, so the index and κ with our DFT code's ε∞ haven't been compared with measurements.", "properties": {"density": {"bar": "met", "least_change_taken_as_resolved": "12%"}, "Young's modulus": {"bar": "missed, with an error in a change of 21% (23% among films), against a bar of 11% and 64% for predicting no change", "least_change_taken_as_resolved": "26%"}, "refractive index": {"bar": "missed, with an error in a change of 4.1% among films, against a bar of 3.5% and 19% for predicting no change", "least_change_taken_as_resolved": "7%"}, "dielectric constant κ": {"bar": "missed, with an error in a change of 37% (45% among films), against a bar of 15% and 90% for predicting no change", "least_change_taken_as_resolved": "57%"}, "mean bond length": {"bar": "missed, with an error in a change of 2.7% among films, against a bar of 2% and 22% for predicting no change", "least_change_taken_as_resolved": "4%"}, "mean coordination number": {"bar": "missed, with an error in a change of 13% (15% among films), against a bar of 10% and 69% for predicting no change", "least_change_taken_as_resolved": "17%"}}}, "atoms_in_the_cell": {"Ga": 2, "In": 38, "O": 60}, "density_g_per_cm3": 6.738, "youngs_modulus_gpa": 97.574, "mean_coordination": 5.375, "mean_bond_length_angstrom": 2.143, "formation_energy_ev_per_atom": -1.762, "static_dielectric_constant": 16.212, "refractive_index": 2.226, "bulk_modulus_gpa": 100.801, "shear_modulus_gpa": 36.444, "electronic_dielectric_constant": 4.551, "hse06_gap_between_levels_at_gamma_ev": 1.906, "failures": [], "structure_from_the_learned_potential": {"cubic_cell_side_angstrom": 11.071, "positions_angstrom": {"Ga": [[10.784, 5.644, 9.464], [6.105, 7.746, 8.216]], "In": [[1.053, 1.461, 8.211], [7.456, 1.996, 5.323], [2.076, 4.354, 6.068], [1.909, 3.808, 11.015], [3.835, 7.318, 5.498], [5.532, 4.432, 0.214], [2.821, 0.679, 0.105], [7.733, 6.971, 10.615], [3.581, 10.19, 8.21], [7.064, 5.505, 6.413], [9.692, 10.801, 5.591], [6.529, 1.008, 10.618], [10.863, 6.188, 1.42], [3.683, 9.646, 2.991], [10.127, 4.392, 6.496], [3.006, 6.516, 1.048], [1.234, 1.239, 3.071], [6.049, 7.273, 2.431], [7.027, 10.87, 7.691], [1.296, 8.484, 9.903], [9.756, 10.389, 10.073], [9.27, 3.307, 3.154], [5.55, 4.34, 4.012], [3.925, 1.378, 5.348], [6.599, 9.824, 4.676], [9.852, 2.42, 0.078], [4.274, 2.769, 8.55], [7.47, 2.936, 8.457], [2.869, 3.882, 3.017], [5.965, 1.525, 2.406], [5.099, 8.866, 10.725], [0.717, 7.07, 4.996], [3.198, 6.176, 8.64], [8.748, 6.704, 3.782], [0.485, 9.251, 2.34], [9.537, 7.884, 7.329], [1.526, 9.994, 5.517], [8.109, 10.02, 1.951]], "O": [[9.347, 5.206, 2.446], [2.305, 2.341, 1.498], [5.906, 1.423, 8.61], [7.79, 10.635, 9.66], [2.812, 0.073, 4.235], [1.404, 6.321, 9.789], [5.841, 0.457, 5.772], [3.597, 5.173, 4.66], [5.641, 7.033, 9.86], [2.558, 2.265, 9.755], [0.678, 3.355, 7.397], [5.579, 10.61, 2.86], [6.718, 6.017, 4.108], [9.357, 2.973, 5.138], [5.8, 4.063, 9.238], [3.422, 4.383, 7.647], [7.656, 0.808, 1.307], [4.252, 8.104, 1.492], [2.097, 10.592, 1.724], [3.244, 1.189, 7.339], [6.195, 3.625, 5.968], [10.982, 4.107, 10.54], [5.041, 8.351, 4.16], [7.993, 2.691, 10.44], [3.24, 9.27, 6.419], [0.34, 0.226, 6.673], [10.561, 2.201, 2.019], [4.663, 10.861, 10.725], [10.622, 7.49, 3.126], [7.883, 7.444, 8.524], [10.58, 8.898, 8.957], [7.713, 8.489, 3.328], [9.973, 9.814, 1.02], [3.324, 8.211, 9.381], [8.193, 0.182, 4.175], [2.082, 8.391, 3.955], [5.429, 6.752, 6.856], [0.393, 5.078, 4.949], [8.403, 4.525, 7.689], [2.012, 2.689, 4.534], [10.621, 6.093, 7.747], [8.341, 1.34, 7.136], [3.546, 5.113, 10.614], [4.55, 2.495, 3.675], [10.833, 8.711, 5.856], [8.875, 6.418, 5.79], [4.455, 5.068, 2.107], [2.222, 6.601, 6.594], [1.966, 10.602, 9.507], [1.271, 7.843, 0.902], [8.086, 9.506, 6.396], [5.559, 9.496, 8.332], [1.588, 5.1, 1.729], [7.188, 2.968, 3.34], [6.845, 5.83, 1.045], [0.092, 10.712, 3.881], [5.237, 2.371, 0.627], [6.972, 8.623, 0.716], [9.766, 6.567, 10.746], [10.762, 1.11, 9.852]]}}, "structure_relaxed_by_dft": {"cubic_cell_side_angstrom": 11.042, "positions_angstrom": {"Ga": [[10.753, 5.628, 9.434], [6.085, 7.723, 8.194]], "In": [[1.048, 1.46, 8.2], [7.427, 1.984, 5.304], [2.065, 4.335, 6.054], [1.898, 3.802, 10.979], [3.807, 7.298, 5.474], [5.533, 4.432, 0.202], [2.808, 0.682, 0.111], [7.718, 6.962, 10.59], [3.571, 10.172, 8.196], [7.037, 5.498, 6.406], [9.665, 10.792, 5.575], [6.513, 1.005, 10.587], [10.835, 6.161, 1.414], [3.678, 9.62, 2.981], [10.094, 4.384, 6.477], [2.998, 6.506, 1.028], [1.233, 1.231, 3.063], [6.025, 7.241, 2.429], [7.009, 10.836, 7.666], [1.29, 8.461, 9.875], [9.734, 10.361, 10.045], [9.256, 3.284, 3.151], [5.538, 4.33, 3.999], [3.905, 1.388, 5.336], [6.583, 9.789, 4.664], [9.8, 2.411, 0.091], [4.264, 2.761, 8.533], [7.438, 2.929, 8.411], [2.851, 3.883, 3.012], [5.948, 1.53, 2.396], [5.085, 8.848, 10.7], [0.7, 7.04, 4.984], [3.209, 6.156, 8.605], [8.724, 6.679, 3.764], [0.481, 9.222, 2.334], [9.51, 7.868, 7.299], [1.522, 9.966, 5.507], [8.088, 10.003, 1.954]], "O": [[9.323, 5.175, 2.434], [2.303, 2.338, 1.499], [5.883, 1.409, 8.577], [7.767, 10.6, 9.633], [2.812, 0.066, 4.226], [1.412, 6.292, 9.764], [5.823, 0.458, 5.751], [3.591, 5.169, 4.648], [5.631, 7.004, 9.848], [2.547, 2.259, 9.727], [0.665, 3.35, 7.392], [5.573, 10.584, 2.842], [6.699, 6.009, 4.127], [9.333, 2.951, 5.135], [5.788, 4.069, 9.194], [3.416, 4.358, 7.617], [7.661, 0.83, 1.301], [4.24, 8.09, 1.489], [2.092, 10.56, 1.719], [3.225, 1.184, 7.319], [6.174, 3.605, 5.969], [10.936, 4.093, 10.528], [5.031, 8.331, 4.154], [7.956, 2.696, 10.394], [3.231, 9.236, 6.416], [0.341, 0.238, 6.658], [10.543, 2.173, 2.019], [4.647, 10.843, 10.688], [10.589, 7.468, 3.113], [7.866, 7.405, 8.491], [10.552, 8.873, 8.918], [7.695, 8.462, 3.32], [9.95, 9.781, 1.016], [3.321, 8.185, 9.367], [8.169, 0.188, 4.152], [2.089, 8.347, 3.943], [5.379, 6.718, 6.85], [0.388, 5.042, 4.913], [8.382, 4.523, 7.676], [2.007, 2.672, 4.537], [10.603, 6.083, 7.712], [8.336, 1.323, 7.11], [3.547, 5.095, 10.578], [4.532, 2.493, 3.661], [10.799, 8.696, 5.83], [8.862, 6.394, 5.772], [4.46, 5.081, 2.104], [2.201, 6.577, 6.588], [1.948, 10.575, 9.487], [1.265, 7.822, 0.894], [8.055, 9.468, 6.373], [5.544, 9.472, 8.308], [1.588, 5.088, 1.73], [7.168, 2.975, 3.33], [6.856, 5.807, 1.055], [0.084, 10.685, 3.87], [5.219, 2.373, 0.617], [6.957, 8.61, 0.716], [9.741, 6.561, 10.72], [10.74, 1.114, 9.841]]}}, "run_times": ["melt and quench on the learned potential PET-MAD-S 1.6, 6 runs (100 atoms): 2,863 to 5,903 s each on 16 vCPUs (AMD EPYC, Intel Xeon).", "r²SCAN response to a field in our DFT code, 4 runs (100 atoms): 28 to 34 s each on one H100."]}